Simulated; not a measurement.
{"formula": "NaNiAsO4", "space_group": "R-3", "property": "infrared spectrum", "method": {"name": "r²SCAN+U (U = 2.4 eV on Ni), from the harmonic vibrations at Γ and the Born charges, with those charges from Berry phases, and with the electronic permittivity in HSE06", "program": "dft", "known_error": "In our tests of r²SCAN on 200 measured infrared and Raman lines of 41 crystals, half of the frequencies were within 1.6% and nine in ten within 7%, soft ones worst, but no intensity was compared with a measurement; none of those tests was on a magnet."}, "notes": ["In our tests HSE06's electronic permittivity was 5% below the measured one in MnO, and 7 to 25% below PBEsol+U's in four oxides.", "By symmetry, the optical modes are 7Ag + 7Eg, seen in Raman spectra alone; and 6Au + 6Eu, seen in infrared spectra alone.", "Only a few kinds of bond are examined in naming a mode's motion, so it may also stretch others.", "The magnetic order has less symmetry than the atoms, and the modes are averaged over its domains, so any splitting that it causes is left out.", "The lines are at their harmonic, transverse frequencies. Stability away from Γ wasn't calculated. Intensities are areas, averaged over directions and for a mole of the formula as it's written. A relative one has the largest as 100, and is null where symmetry forbids the line. Brackets give the direction of the field that is absorbed. Only the main shares of the kinetic energy are given.", "The remaining notes are on the crystal's structure and ground state.", "In our tests on oxides of divalent Mn or Ni, the gap in r²SCAN with a U was mostly too narrow, by up to 1.8 eV.", "r²SCAN+U can choose the wrong magnetic order, or give one to a crystal that really has none."], "values": {"infrared_active_lines": 12, "strongest_line_cm-1": 746, "its_intensity_km_per_mol": 1160, "total_intensity_km_per_mol": 3062, "highest_polar_longitudinal_frequency_cm-1": 960, "lines": [{"frequency_cm-1": 81, "symmetry": "Eu (⊥ c)", "relative_intensity": 14, "raman_active": false, "kinetic_energy": "Na 75%, O 22%"}, {"frequency_cm-1": 85, "symmetry": "Eg", "relative_intensity": null, "raman_active": true, "kinetic_energy": "Na 81%, O 19%"}, {"frequency_cm-1": 126, "symmetry": "Eg", "relative_intensity": null, "raman_active": true, "kinetic_energy": "O 52%, As 39%", "motion": "shifts AsO₄ groups"}, {"frequency_cm-1": 149, "symmetry": "Eu (⊥ c)", "relative_intensity": 2, "raman_active": false, "kinetic_energy": "O 70%, Ni 16%", "motion": "turns AsO₄ groups"}, {"frequency_cm-1": 177, "symmetry": "Eg", "relative_intensity": null, "raman_active": true, "kinetic_energy": "O 64%, As 17%", "motion": "turns AsO₄ groups"}, {"frequency_cm-1": 179, "symmetry": "Ag", "relative_intensity": null, "raman_active": true, "kinetic_energy": "Ni 82%"}, {"frequency_cm-1": 196, "symmetry": "Ag", "relative_intensity": null, "raman_active": true, "kinetic_energy": "As 49%, Na 27%, O 17%", "motion": "shifts AsO₄ groups"}, {"frequency_cm-1": 224, "symmetry": "Au (∥ c)", "relative_intensity": 9, "raman_active": false, "kinetic_energy": "Na 82%"}, {"frequency_cm-1": 249, "symmetry": "Eg", "relative_intensity": null, "raman_active": true, "kinetic_energy": "Ni 74%, O 20%"}, {"frequency_cm-1": 253, "symmetry": "Ag", "relative_intensity": null, "raman_active": true, "kinetic_energy": "Na 66%, As 20%"}, {"frequency_cm-1": 267, "symmetry": "Eu (⊥ c)", "relative_intensity": 11, "raman_active": false, "kinetic_energy": "Ni 50%, O 30%, As 19%"}, {"frequency_cm-1": 278, "symmetry": "Au (∥ c)", "relative_intensity": 1, "raman_active": false, "kinetic_energy": "Ni 47%, As 39%"}, {"frequency_cm-1": 365, "symmetry": "Eg", "relative_intensity": null, "raman_active": true, "kinetic_energy": "O 81%", "motion": "bends AsO₄ groups"}, {"frequency_cm-1": 379, "symmetry": "Eu (⊥ c)", "relative_intensity": 5, "raman_active": false, "kinetic_energy": "O 80%, As 18%", "motion": "bends AsO₄ groups"}, {"frequency_cm-1": 395, "symmetry": "Ag", "relative_intensity": null, "raman_active": true, "kinetic_energy": "O 90%", "motion": "turns AsO₄ groups"}, {"frequency_cm-1": 401, "symmetry": "Au (∥ c)", "relative_intensity": 12, "raman_active": false, "kinetic_energy": "O 74%, Ni 18%", "motion": "bends AsO₄ groups"}, {"frequency_cm-1": 444, "symmetry": "Au (∥ c)", "relative_intensity": 1, "raman_active": false, "kinetic_energy": "O 99%", "motion": "turns AsO₄ groups"}, {"frequency_cm-1": 449, "symmetry": "Eg", "relative_intensity": null, "raman_active": true, "kinetic_energy": "O 79%, As 18%", "motion": "bends AsO₄ groups"}, {"frequency_cm-1": 452, "symmetry": "Eu (⊥ c)", "relative_intensity": 54, "raman_active": false, "kinetic_energy": "O 86%", "motion": "bends AsO₄ groups"}, {"frequency_cm-1": 453, "symmetry": "Ag", "relative_intensity": null, "raman_active": true, "kinetic_energy": "O 92%", "motion": "bends AsO₄ groups"}, {"frequency_cm-1": 746, "symmetry": "Eu (⊥ c)", "relative_intensity": 100, "raman_active": false, "kinetic_energy": "O 83%, As 17%", "motion": "stretches As–O antisymmetrically"}, {"frequency_cm-1": 758, "symmetry": "Eg", "relative_intensity": null, "raman_active": true, "kinetic_energy": "O 85%, As 15%", "motion": "stretches As–O antisymmetrically"}, {"frequency_cm-1": 772, "symmetry": "Au (∥ c)", "relative_intensity": 24, "raman_active": false, "kinetic_energy": "O 92%", "motion": "stretches As–O"}, {"frequency_cm-1": 807, "symmetry": "Ag", "relative_intensity": null, "raman_active": true, "kinetic_energy": "O 98%", "motion": "stretches As–O"}, {"frequency_cm-1": 907, "symmetry": "Au (∥ c)", "relative_intensity": 31, "raman_active": false, "kinetic_energy": "O 86%", "motion": "stretches As–O"}, {"frequency_cm-1": 951, "symmetry": "Ag", "relative_intensity": null, "raman_active": true, "kinetic_energy": "O 82%, As 18%", "motion": "stretches As–O antisymmetrically"}]}, "structure": {"cell": {"a": 4.955, "c": 26.396}, "sites": [["Na", "6c", 0, 0, 0.2129], ["Ni", "6c", 0, 0, 0.3357], ["As", "6c", 0, 0, 0.0664], ["O", "6c", 0, 0, 0.129], ["O", "18f", -0.0007, 0.3434, 0.3791]], "relaxed_in": "r²SCAN+U (U = 2.4 eV on Ni)", "starting_structure": "a calculated one from the Materials Project"}, "ground_state": {"method": "r²SCAN+U", "program": "dft", "energy_above_hull_meV_per_atom": 0, "magnetic_order": "antiferromagnetic"}, "notes_on_the_results": {"notes": ["The Born charges, as means over directions and each element's atoms, are 1.15 for Na, 2.00 for Ni, 3.38 for As and −1.63 for O. A line's dipole needn't follow from the mean Born charges, since their principal values run from 1.44 to 2.28 for Ni and from −2.54 to −0.99 for O."]}, "run_times": {"this_property": ["r²SCAN+U finite-difference Γ-point phonons with their ground state (28 atoms, 24 k-points, spin-polarised): 13 min on 16 vCPUs (Intel Xeon).", "r²SCAN+U single point with Berry-phase polarisation, 43 runs (28 atoms, 45 k-points, spin-polarised): 19 to 57 s each on 16 vCPUs, summing to 25 min.", "HSE06 single point (28 atoms, 12 k-points, spin-polarised): 30 s on 16 vCPUs (AMD EPYC).", "HSE06 DFPT permittivity and Born charges with their ground state (28 atoms, 12 k-points, further k-points of its own for the field's response, spin-polarised): 4.5 min on 32 vCPUs (AMD EPYC).", "Together these used 13 vCPU-hours."]}}